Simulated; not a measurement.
{"formula": "In2WO6", "space_group": "P4_2/mnm", "property": "electronic permittivity and Born charges", "method": {"name": "HSE06 perturbation theory, with the ions held, on the structure from r²SCAN", "program": "dft", "known_error": "In our tests of HSE06 on 19 crystals without moments, the electronic permittivity was typically 2% from the measured one, and at worst 35% too low."}, "notes": ["The indices and the reflectance, at normal incidence, hold well below the gap and above the vibrations, and the polarisability is by Clausius and Mossotti's relation. A single permittivity is a mean over directions, and the single index and the reflectance follow from the mean electronic permittivity. The principal indices are listed lowest first, and the birefringence is their spread.", "Tensors have x along a and y in the plane of a and b, and a Born tensor is that of the atom at its site's listed position, with a row for each direction of the field. An element's sites are numbered in the structure's order.", "The structure's stability wasn't tested in HSE06.", "The values leave out spin–orbit coupling.", "The remaining notes are on the crystal's structure and ground state.", "The gap in r²SCAN is typically 20 to 30% too narrow, by our tests."], "values": {"electronic_permittivity": 4.59, "refractive_index": 2.14, "principal_refractive_indices": [2.107, 2.107, 2.21], "birefringence": 0.102, "reflectance_below_the_gap": 0.132, "electronic_polarisability_Å3_per_formula_unit": 14.4, "electronic_permittivity_tensor": [[4.44, 0, 0], [0, 4.44, 0], [0, 0, 4.88]], "born_charges_e": [{"site": "In", "mean": 3.86, "tensor": [[3.72, 0.35, 0], [0.35, 3.72, 0], [0, 0, 4.16]]}, {"site": "W", "mean": 8.34, "tensor": [[8.02, 0.69, 0], [0.69, 8.02, 0], [0, 0, 8.99]]}, {"site": "O1", "mean": -2.69, "tensor": [[-3.18, -1.85, 0], [-1.85, -3.18, 0], [0, 0, -1.71]]}, {"site": "O2", "mean": -2.67, "tensor": [[-2.27, -0.94, -0.96], [-0.94, -2.27, -0.96], [-0.81, -0.81, -3.47]]}]}, "structure": {"cell": {"a": 4.817, "c": 9.561}, "sites": [["In", "4e", 0, 0, 0.3355], ["W", "2a", 0, 0, 0], ["O", "4f", 0.2829, 0.2829, 0], ["O", "8j", 0.3117, 0.3117, 0.3504]], "relaxed_in": "r²SCAN", "starting_structure": "a calculated one from the Alexandria database"}, "ground_state": {"method": "r²SCAN", "program": "dft", "energy_above_hull_meV_per_atom": 23, "magnetic_order": "none"}, "notes_on_the_results": {"notes": ["The remaining notes are on the crystal's structure and ground state.", "The crystal lies 23 meV per atom above another structure of this formula, one built by analogy with a form of Fe₂WO₆, in space group Pbcn."]}, "run_times": {"this_property": ["HSE06 single point (18 atoms, 18 k-points): 11 s on 16 vCPUs (AMD EPYC).", "HSE06 DFPT permittivity and Born charges with their ground state (18 atoms, 18 k-points): 3.4 min on 16 vCPUs (AMD EPYC).", "Together these used 58 vCPU-minutes."]}}